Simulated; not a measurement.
{"formula": "RbPu3O9", "space_group": "P-1", "property": "magnetic ground state among collinear orders", "method": {"name": "r²SCAN+U (U = 1 eV on Pu)", "program": "dft", "known_error": "Our tests don't give its error for the magnetic order of a compound of Np or Pu, and it can choose the wrong order, or give one to a crystal that really has none."}, "notes": ["The moments are spins alone, and a site's is that within a sphere whose radius is about 0.4 of its atom's shortest bond.", "A label such as Pu1 counts that element's sites, in the structure's order.", "The values with spin–orbit coupling rest on a further run, with no atom moved and the spins started along c. All the others leave it out. A small change in an actinide's spin doesn't show that the coupling matters little.", "The polarisation is averaged over about 0.1 eV.", "The moments on plutonium are the spins alone, without the orbital moment, which opposes the spin and is usually as large or larger. The real moments on plutonium, and their order, may be quite different, or they may vanish.", "With a U, an order of the f orbitals can distort a crystal far more than it really does."], "caution": "Some of these results are doubtful; see the notes after them.", "values": {"magnetic_order": "ferromagnetic", "kind_of_order_is_decided_in_this_method": false, "net_moment_μB_per_formula_unit": 7.0, "magnetisation_T": 0.35, "site_moments_μB": {"Pu1": 1.83, "Pu2": 2.35, "Pu3": 2.39, "O2": -0.08, "O1": -0.18, "O3": -0.19, "O5": -0.15, "O6": -0.15, "O4": -0.11}, "spin_polarisation_at_fermi_level_percent": 100, "whole_band_gap_of_the_insulating_spin_eV": 1.95, "with_spin_orbit": {"sizes_of_spin_moments_μB": {"Pu": {"from": 1.65, "to": 2.24}, "O": {"from": 0.06, "to": 0.16}}, "net_spin_moment_μB_per_formula_unit": 6.61}, "without_it_on_the_same_k_points": {"sizes_of_spin_moments_μB": {"Pu": {"from": 1.83, "to": 2.4}, "O": {"from": 0.08, "to": 0.18}}, "net_spin_moment_μB_per_formula_unit": 7.0}, "list_of_orders": [{"order": "parallel spins", "energy_meV_per_magnetic_atom": 0}, {"order": "spins opposed in none of the Pu2–Pu3 pairs at 3.99 Å, half of the Pu1–Pu3 pairs at 4.01 Å and half of the Pu1–Pu2 pairs at 4.02 Å", "energy_meV_per_magnetic_atom": 4.9}, {"order": "spins opposed in half of the Pu2–Pu3 pairs at 3.99 Å, none of the Pu1–Pu3 pairs at 4.01 Å and half of the Pu1–Pu2 pairs at 4.02 Å", "energy_meV_per_magnetic_atom": 5.8}]}, "structure": {"cell": {"a": 4.165, "b": 7.985, "c": 8.022, "alpha": 60.27, "beta": 89.28, "gamma": 89.45}, "sites": [["Rb", "1a", 0, 0, 0], ["Pu", "1e", 0.5, 0.5, 0], ["Pu", "1f", 0.5, 0, 0.5], ["Pu", "1h", 0.5, 0.5, 0.5], ["O", "1b", 0, 0, 0.5], ["O", "1c", 0, 0.5, 0], ["O", "1g", 0, 0.5, 0.5], ["O", "2i", 0.4874, 0.7637, 0.8263], ["O", "2i", 0.4954, 0.8252, 0.4034], ["O", "2i", 0.4968, 0.5875, 0.2287]], "relaxed_in": "r²SCAN+U (U = 1 eV on Pu)", "starting_structure": "a calculated one from the Alexandria database"}, "ground_state": {"method": "r²SCAN+U", "program": "dft", "energy_above_hull_meV_per_atom": 164}, "notes_on_the_results": {"notes": ["By their coarse meshes of k-points, the list's energies can be several meV off.", "The crystal's relaxation began in space group P6/mmm with 13 atoms in the primitive cell, and didn't keep that symmetry.", "The magnetic order is undecided, since the lowest states are too close to rank with confidence. The values are for one of them. The pairs that O bridges at over 140° are Pu–O–Pu at 3.99 to 4.17 Å (142 to 180°).", "This is the lowest state found from 22 collinear starts. The list's distances and energies, per Pu, are from rougher runs with fewer k-points, on the structure relaxed from parallel spins. The list leaves out further states, from +6.5 up.", "The electrons with a U may settle in several states, and this is the lowest that a search found in this cell. The orbitals with a U have less symmetry than the starting structure, and the atoms were free to follow.", "It is a half-metal, with its gap in the minority spin.", "The crystal comes out as a metal with its U, which suits insulators: a U favours moments, and an order of charges or orbitals that would open a gap can be missed."]}}